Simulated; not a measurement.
{"formula": "GaTe0.364Se0.636", "space_group": "P6_3/mmc", "property": "random alloy", "of": {"alloy": "GaTe1-xSex", "x": 0.636}, "method": {"name": "r²SCAN+rVV10 on a special quasirandom cell of 88 atoms, at 0 K and without the entropy of mixing; the gap is HSE06's without spin–orbit coupling, self-consistent on one k-point, plus what a dense mesh adds in the end members, and with degenerate band edges averaged", "program": "The DFT code, and icet 4.0 for the arrangement", "known_error": "In our tests on 150 semiconductors to which it gave 1 to 4 eV, HSE06 missed the measured gap by 0.3 eV on average, and was up to about 1 eV too narrow in ionic ones; in 15 alloys, mostly of tetrahedral semiconductors, its bowing was 0.2 eV off on average."}, "notes": ["The distances are means over each shared site's 3 nearest atoms.", "The formation energy is relative to α-Ga, trigonal Se and trigonal Te."], "values": {"band_gap_eV": 1.56, "band_gap_with_spin_orbit_eV": 1.51, "gap_type": "indirect", "valence_top_at": "Γ", "conduction_bottom_at": "M", "least_direct_gap_eV": 1.64, "gaps_to_the_conduction_edge_at_other_points_eV": {"K": 1.93}, "bowing_at_this_x_eV": 0.07, "end_members_gaps_in_this_structure_eV": {"GaTe": 0.89, "GaSe": 1.88}, "mixing_energy_meV_per_atom": 13.4, "interaction_parameter_eV_per_shared_site": 0.116, "formation_energy_eV_per_atom": -0.567, "density_g_per_cm3": 5.14, "volume_Å3_per_atom": 26.87, "volume_above_vegards_law_percent": 1.0, "mean_nearest_neighbour_distances_Å": {"Ga–Te": 2.64, "Ga–Se": 2.47}}, "structure": {"cell": {"a": 3.867, "c": 16.604}, "sites": [["Ga", "4f", "1/3", "2/3", 0.1769], [{"Te": 0.364, "Se": 0.636}, "4f", "1/3", "2/3", 0.6049]], "relaxed_in": "r²SCAN+rVV10", "starting_structure": "one between the relaxed GaTe and GaSe, both begun in the structure of GaTe, which is a calculated one from the Materials Project"}, "ground_state": {"method": "r²SCAN+rVV10", "program": "dft", "energy_above_hull_meV_per_atom": 15}, "notes_on_the_results": {"notes": ["The gap with spin–orbit coupling is HSE06's, less the 0.05 eV that the coupling takes from r²SCAN+rVV10's gap in this cell.", "The bowing is of the gap from Γ to M, which is 0.89 eV in GaTe and 1.96 in GaSe.", "The structure is the supercell's average, in GaTe's symmetry, and the atoms lie up to 0.21 Å from its sites. A learned potential took the relaxation's first steps, and DFT finished it."]}, "run_times": {"this_property": ["r²SCAN+rVV10 single point, 2 runs (8 atoms, 72 k-points): 8 s and 11 s (spin-polarised) on 4 vCPUs (AMD EPYC).", "r²SCAN+rVV10 relaxation (8 atoms, 98 k-points, 7 steps): 13 s on 4 vCPUs (AMD EPYC).", "r²SCAN+rVV10 relaxation (8 atoms, 243 k-points, 5 steps): 6 s on 16 vCPUs (AMD EPYC).", "r²SCAN+rVV10 single point with band energies (8 atoms, 128 k-points, bands at 79 k-points): 7 s on 16 vCPUs (AMD EPYC).", "r²SCAN+rVV10 single point with band energies, 2 runs (8 atoms, 128 k-points): 10 s (bands at 10 k-points) and 12 s (bands at 18 k-points) on 4 vCPUs (AMD EPYC).", "r²SCAN+rVV10+SOC single point with band energies (8 atoms, 72 k-points, bands at 9 k-points): 7 s on 16 vCPUs (AMD EPYC).", "The learned potential PET-MAD, first guess at the structure, which DFT may not use (8 atoms): 16 s on 4 vCPUs (AMD EPYC).", "r²SCAN+rVV10 single point, 3 runs (8 atoms): from 10 s (72 k-points, spin-polarised) to 13 s (88 k-points) on 4 vCPUs (AMD EPYC), summing to 34 s.", "r²SCAN+rVV10 relaxation (8 atoms, 72 k-points, 7 steps): 13 s on 4 vCPUs (AMD EPYC).", "r²SCAN+rVV10 relaxation, 2 runs: 7 s (8 atoms, 300 k-points, 5 steps) and 2.4 min (88 atoms, 2×2×2 k-mesh, 6 steps) on 16 vCPUs (AMD EPYC).", "r²SCAN+rVV10 single point with band energies, 4 runs (8 atoms): from 5 s (72 k-points, bands at 8 k-points) to 12 s (72 k-points, bands at 56 k-points) on 4 vCPUs (AMD EPYC), summing to 29 s.", "r²SCAN+rVV10 single point with band energies (88 atoms, 1 k-point, bands at 5 k-points): 46 s on 16 vCPUs (AMD EPYC).", "The learned potential PET-MAD, relaxations of the shaken end members, with the choice of their supercell (88 atoms): 45 s on 4 vCPUs (AMD EPYC).", "HSE06 single point with band energies, 4 runs (8 atoms, bands at 3 k-points): from 19 s (98 k-points) to 29 s (11 k-points) on 16 vCPUs (AMD EPYC), summing to 98 s.", "icet and the learned potential PET-MAD, search for a special quasirandom structure, and its relaxation to start DFT from (88 atoms): 67 s on 4 vCPUs (AMD EPYC).", "r²SCAN+rVV10+SOC single point with band energies, 2 runs (8 atoms, 11 k-points, bands at 3 k-points): 12 to 14 s each on 4 vCPUs (AMD EPYC).", "r²SCAN+rVV10+SOC single point with band energies (88 atoms, 1 k-point, bands at 2 k-points): 1.8 min on 16 vCPUs (AMD EPYC).", "HSE06 single point with unfolded bands (88 atoms, 1 k-point, bands at 3 k-points): 37 min on 32 vCPUs (AMD EPYC).", "Together these used 22 vCPU-hours.", "Of these, the runs added for a random alloy's supercell (methods run: r²SCAN+rVV10, a learned potential, HSE06, r²SCAN+rVV10+SOC) used 22 vCPU-hours.", "A calculation may also rest on runs that weren't added for it.", "Its runs, timed or not, include those on its pure end members."]}}